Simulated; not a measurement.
{"formula": "RhAsS", "space_group": "Pca2_1", "property": "lattice thermal conductivity", "of": {"temperature_K": 300}, "method": {"name": "the phonons' Boltzmann equation with three-phonon, four-phonon and isotope scattering, and wave-like tunnelling between branches, on forces from r²SCAN", "program": "The DFT code, phono3py 4.13 and FourPhonon 1.3, with our own scripts for the force constants", "known_error": "In our test of r²SCAN near 300 K on 44 crystals that are bonded in three dimensions, it lay typically 13% above single crystals' measured values and 50% above polycrystals', and one in ten was off by a factor of 2."}, "notes": ["The conductivity is a mean over directions, for the perfect lattice as it is at 0 K, whether or not that survives to this temperature.", "The force constants were fitted to the forces in 118 randomly displaced supercells, with Born charges found by perturbation theory with r²SCAN.", "The strongest bonds set the cubic forces' share, which says little of a loosely held atom.", "The carriers' medians are weighted by the heat that each mode carries, and that of the free path needn't be the product of the other two. These medians follow whichever modes still carry the heat, so more scattering can raise them.", "Branches are counted from the lowest at each wavevector.", "The phonons' mesh has 729 wavevectors, and a listed mode's share of the heat is that of all its equivalent wavevectors together. The modes nearest Γ also stand for the longer waves that the mesh misses, so their shares, and those of the lowest frequencies, depend on the mesh.", "The grains' walls are taken to scatter every phonon. The values by axis within one grain include tunnelling.", "The crystal is taken as perfectly ordered, and any mixing of its elements on one kind of site, as in a solid solution, would usually lower the conductivity, and greatly if their masses differ widely.", "Wavevectors q are in the reciprocal axes of the conventional cell.", "The remaining notes are on the crystal's structure and ground state.", "The gap in r²SCAN is typically 20 to 30% too narrow, by our tests."], "values": {"conductivity_W_per_m_K": 28, "conductivity_by_axis_W_per_m_K": {"a": 28, "b": 26, "c": 31}, "isotopically_pure_conductivity_W_per_m_K": 28, "conductivity_in_100_nm_grains_W_per_m_K": 13, "conductivity_by_axis_within_one_100_nm_grain_W_per_m_K": {"a": 13, "b": 11, "c": 15}, "frequency_below_which_heat_is_carried_in_100_nm_grains_cm-1": {"50%": 107, "90%": 190}, "percent_of_heat_by_the_lowest_three_branches_in_100_nm_grains": 68, "lattice_thermal_diffusivity_mm2_per_s": 13, "isochoric_heat_capacity_MJ_per_m3_K": 2.23, "heat_carriers": {"median_free_path_nm": 130, "median_speed_km_per_s": 3.4, "median_lifetime_ps": 35, "percent_of_heat_capacity_that_carries_half_the_heat": 1.9}, "frequency_below_which_heat_is_carried_cm-1": {"50%": 89, "90%": 155}, "percent_of_heat_by_frequency_cm-1": {"0 to 60": 28, "60 to 80": 15, "80 to 100": 21, "100 to 120": 14, "120 to 140": 8, "140 to 160": 4, "160 to 180": 3, "180 to 200": 2, "over 200": 4}, "percent_of_heat_by_branch": {"1": 32, "2": 26, "3": 24, "4": 5, "5": 3, "6": 1, "7 to 36": 9}, "modes_that_carry_the_most_heat": [{"branch": 3, "at": "q = (1/9, 1/9, 1/9)", "equivalent_wavevectors": 8, "frequency_cm-1": 66, "speed_km_per_s": 5.7, "lifetime_ps": 45, "percent_of_heat": 1.7}, {"branch": 3, "at": "q = (1/9, 0, 0)", "equivalent_wavevectors": 2, "frequency_cm-1": 44, "speed_km_per_s": 6.7, "lifetime_ps": 93, "percent_of_heat": 1.6}, {"branch": 3, "at": "q = (0, 0, 1/9)", "equivalent_wavevectors": 2, "frequency_cm-1": 44, "speed_km_per_s": 6.7, "lifetime_ps": 88, "percent_of_heat": 1.5}, {"branch": 3, "at": "q = (1/9, 0, 1/9)", "equivalent_wavevectors": 4, "frequency_cm-1": 56, "speed_km_per_s": 6.0, "lifetime_ps": 63, "percent_of_heat": 1.5}, {"branch": 3, "at": "q = (0, 1/9, 0)", "equivalent_wavevectors": 2, "frequency_cm-1": 43, "speed_km_per_s": 6.7, "lifetime_ps": 79, "percent_of_heat": 1.3}, {"branch": 2, "at": "q = (1/9, 1/9, 1/9)", "equivalent_wavevectors": 8, "frequency_cm-1": 45, "speed_km_per_s": 4.0, "lifetime_ps": 66, "percent_of_heat": 1.2}, {"branch": 3, "at": "q = (0, 1/9, 1/9)", "equivalent_wavevectors": 4, "frequency_cm-1": 56, "speed_km_per_s": 6.0, "lifetime_ps": 53, "percent_of_heat": 1.2}, {"branch": 1, "at": "q = (1/9, 1/9, 1/9)", "equivalent_wavevectors": 8, "frequency_cm-1": 44, "speed_km_per_s": 4.0, "lifetime_ps": 67, "percent_of_heat": 1.2}], "heat_capacity_weighted_anharmonic_linewidth_percent_of_frequency": 0.25, "cubic_forces_at_classical_thermal_displacements_percent_of_harmonic": 11, "four_phonon_percent_of_heat_carrying_phonons_scattering": 2, "tunnelling_percent_of_conductivity": 0}, "structure": {"cell": {"a": 5.808, "b": 5.818, "c": 5.8}, "sites": [["Rh", "4a", 0.0001, 0.2469, 0], ["As", "4a", 0.1145, 0.6339, 0.1146], ["S", "4a", 0.1133, 0.1366, 0.3875]], "relaxed_in": "r²SCAN", "starting_structure": "a calculated one from the Open Quantum Materials Database"}, "ground_state": {"method": "r²SCAN", "program": "dft", "energy_above_hull_meV_per_atom": 0, "magnetic_order": "none"}, "notes_on_the_results": {"notes": ["The conductivity would be 3% higher without four-phonon scattering, and unchanged in the relaxation-time approximation.", "Our own correction for the longest sound waves, which phono3py's mesh samples poorly, gives 9% of the conductivity.", "By the fitted force constants, the lowest optical mode at Γ is 145 cm⁻¹, moving the atoms mostly along a, with 52% of its kinetic energy on Rh and 39% on As; and the lowest mode of the waves that double the cell, at q = (0, 1/2, 0), is 88 cm⁻¹, moving the atoms mostly along c, with 47% of its kinetic energy on As and 45% on Rh. A mode can be low because its atoms are heavy, so these shares needn't show which atom is held most loosely.", "A separate calculation of its harmonic spectrum, by frozen waves, found no imaginary mode at its own wavevectors."]}, "run_times": {"this_property": ["Drawing of randomly displaced supercells: 2 s on 4 vCPUs (AMD EPYC).", "r²SCAN single point, 82 runs: from 8 s (48 atoms, 2×2×2 k-mesh) to 38 s (60 atoms, 9 k-points) on 16 vCPUs, summing to 21 min.", "r²SCAN single point, 40 runs: from 20 s (36 atoms, 9 k-points) to 36 s (36 atoms, 12 k-points) on 4 vCPUs (AMD EPYC), summing to 20 min.", "r²SCAN DFPT permittivity and Born charges with their ground state (12 atoms, 96 k-points, further k-points of its own for the field's response): 44 s on 16 vCPUs (AMD EPYC).", "phono3py and FourPhonon, phonon Boltzmann transport with three-phonon scattering and randomly sampled four-phonon processes, after a fit of force constants to given forces (12 atoms, 729 three-phonon q-points): 3.9 min on 16 vCPUs (Intel Xeon).", "Together these used 8.3 vCPU-hours."]}}